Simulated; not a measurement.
{"formula": "BaNi2In2", "space_group": "C2/m", "property": "orbital make-up of the electronic states", "method": {"name": "r²SCAN, with Löwdin's projections of the states", "program": "our DFT code", "known_error": "In our tests on 61 crystals, our DFT code and VASP agreed within 0.05 eV on a centre and 1 point on a share nine times in ten, but another choice of orbitals often changes a share by 10 to 60% of itself, and typically moves a centre by 0.1 eV, or by 0.3 for an early metal's d and 0.7 for a metal's p."}, "notes": ["Our DFT code projects the states on free atoms' orbitals, made orthogonal by Löwdin's method, and our own script averages over energy, so counts and shares are approximate.", "A shell's centre is the mean energy of the middle 80% of its filled states, over all its element's atoms, and its marks are the means around their 10% and 90% points. Its count includes its share of the bonds, so a formally empty shell has one too.", "Energies are from the Fermi level, and states are counted down to −12 eV, or −17 for Ba 5p, In 5s and In 5p. A shell may have gaps between its marks, so its centre is a mean and needn't be a level. Weight in a distant band can pull a mark far out, and the centre too.", "Densities of states are of both spins, and are converged to about 5%, except beside narrow peaks and in dips. Those at the Fermi level are averaged over about 0.1 eV, so beside a steep edge they take in its tail.", "The rest of the states lies in shells that aren't named, such as most elements' outer s, or in no orbital, as between the atoms. Most metals' empty p shells aren't projected on, so their neighbours' counts and shares take in part of that weight.", "The empty d shell of Ba is projected on for the shares, and not for the counts.", "The d shell of Ba is wide enough to take in part of the neighbours' states, so its weight at the Fermi level can be too high.", "These states are calculated without spin–orbit coupling, which would split Ba 5p and In 5p."], "structure": {"cell": {"a": 10.989, "b": 4.278, "c": 4.99, "beta": 103.99}, "sites": [["Ba", "2a", 0, 0, 0], ["Ni", "4i", 0.2552, 0, 0.8743], ["In", "4i", 0.3375, 0, 0.4139]], "relaxed_in": "r²SCAN", "starting_structure": "a calculated one from the Alexandria database"}, "values": {"filled_shells": {"Ba 5p": {"electrons_per_atom": 5.9, "centre_eV": -13.6, "lower_mark_eV": -13.8, "upper_mark_eV": -12.9}, "Ni 3d": {"electrons_per_atom": 9.0, "centre_eV": -1.56, "lower_mark_eV": -2.5, "upper_mark_eV": -0.7}, "In 5s": {"electrons_per_atom": 1.4, "centre_eV": -5.65, "lower_mark_eV": -7.7, "upper_mark_eV": -2.2}, "In 5p": {"electrons_per_atom": 2.4, "centre_eV": -2.54, "lower_mark_eV": -6.8, "upper_mark_eV": -0.5}}, "states_at_the_fermi_level_per_eV_per_atom": 0.61, "mean_states_per_eV_per_atom_in_ranges_from_the_fermi_level": {"−1.5 to 0 eV": 1.41, "−0.3 to 0 eV": 0.63, "0 to 0.3 eV": 0.6, "0 to 1.5 eV": 0.55}, "shares_at_the_fermi_level_percent": {"Ni 3d": 46, "In 5p": 30, "Ba 5d": 12, "In 5s": 4, "the rest": 8}, "states_at_the_fermi_level_per_eV_per_atom_of_its_element": {"Ba 5d": 0.35, "Ni 3d": 0.7, "In 5s": 0.068, "In 5p": 0.45}}, "ground_state": {"method": "r²SCAN", "program": "our DFT code", "energy_above_hull_meV_per_atom": 107, "magnetic_order": "none"}, "notes_on_the_results": {"notes": ["Within 1.5 eV of the Fermi level the density of states, per eV and atom and averaged over about 0.1 eV, is highest (2.72) at the lower end of that range. Within 1.5 eV of the Fermi level it is lowest (0.43) at +1.10 eV."]}, "run_times": {"this_property": ["Our DFT code, r²SCAN single point with density of states, 2 runs (5 atoms, 648 k-points, 4,046-point k-mesh for the density of states): 31 to 36 s each on 16 vCPUs (AMD EPYC).", "Of these, the runs added for the analysis of the shells (methods run: r²SCAN) used 9.6 vCPU-minutes.", "Of these, the runs added for the analysis of the Fermi level (methods run: r²SCAN) used 8.3 vCPU-minutes.", "A calculation may also rest on runs that weren't added for it."]}}